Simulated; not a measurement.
{"formula": "Tl2InVCl6", "space_group": "P-1", "property": "electric field gradients and quadrupole couplings", "method": {"name": "r²SCAN+U+rVV10 (U = 1 eV on V)", "program": "dft", "known_error": "In our tests on 74 crystals, none a known magnet or with a U, 83 quadrupole couplings lay typically 10% from the measured ones, but small ones can be far off, and in four salts with nearly degenerate d orbitals Fe's Mössbauer splittings were mostly 1.6 to 3 times too large."}, "notes": ["The gradients are for atoms at rest. Vzz is the tensor's principal value of largest size. A coupling is the size of eQVzz/h, for the isotope's tabulated quadrupole moment Q (Stone, IAEA, INDC(NDS)-0833, 2021). A site's number counts its element's sites in the structure's order.", "Spin–orbit coupling is left out, which can move the gradients at and beside Tl and In. In our tests it moved some heavy elements' by next to nothing, and Bi's in Bi₂Se₃ by over half.", "We haven't compared a gradient at Tl with measurement, so the known error doesn't cover it.", "The gradients are those of the magnetic state, whose order, uneven filling of the orbitals or slight distortion can give a site a gradient or an asymmetry that the structure's symmetry forbids. Where it makes a site's atoms differ, the largest is given. An NQR line leaves out the hyperfine field of that order, which would split it.", "The remaining notes are on the crystal's structure and ground state.", "The crystal's structure is within 0.1 Å of space group R-3.", "In our tests on five chlorides and bromides, the gap in r²SCAN with a U was up to 1.5 eV too narrow.", "r²SCAN+U+rVV10 can choose the wrong magnetic order, or give one to a crystal that really has none.", "With a U, an order of the d orbitals can distort a crystal far more than it really does."], "caution": "The crystal's structure or ground state is in some doubt; see the notes after the results.", "structure": {"cell": {"a": 6.877, "b": 6.949, "c": 6.952, "alpha": 68.17, "beta": 68.23, "gamma": 68.52}, "sites": [["Tl", "2i", 0.2476, 0.2514, 0.2484], ["In", "1a", 0, 0, 0], ["V", "1h", 0.5, 0.5, 0.5], ["Cl", "2i", 0.1869, 0.6806, 0.3665], ["Cl", "2i", 0.3129, 0.6313, 0.8131], ["Cl", "2i", 0.3707, 0.1857, 0.6819]], "relaxed_in": "r²SCAN+U+rVV10 (U = 1 eV on V)", "starting_structure": "a calculated one from the Alexandria database"}, "values": {"sites": {"Tl": {"Vzz_1e21_V_per_m2": 1.11, "asymmetry": 0.69}, "In": {"Vzz_1e21_V_per_m2": 3.24, "asymmetry": 0.05, "isotope": "115In", "quadrupole_coupling_size_MHz": 60.5, "highest_NQR_line_MHz": 10.1}, "V": {"Vzz_1e21_V_per_m2": 7.17, "asymmetry": 0.34, "isotope": "51V", "quadrupole_coupling_size_MHz": 9.02, "highest_NQR_line_MHz": 1.91}, "Cl1": {"Vzz_1e21_V_per_m2": 8.11, "asymmetry": 0.07, "Vzz_axis": "towards a neighbouring V", "isotope": "35Cl", "quadrupole_coupling_size_MHz": 16.0, "highest_NQR_line_MHz": 8.02}, "Cl2": {"Vzz_1e21_V_per_m2": 8.29, "asymmetry": 0.32, "Vzz_axis": "towards a neighbouring V", "isotope": "35Cl", "quadrupole_coupling_size_MHz": 16.4, "highest_NQR_line_MHz": 8.33}, "Cl3": {"Vzz_1e21_V_per_m2": 8.33, "asymmetry": 0.14, "Vzz_axis": "towards a neighbouring V", "isotope": "35Cl", "quadrupole_coupling_size_MHz": 16.5, "highest_NQR_line_MHz": 8.25}}}, "ground_state": {"method": "r²SCAN+U+rVV10", "program": "dft", "energy_above_hull_meV_per_atom": 99, "magnetic_order": "antiferromagnetic"}, "notes_on_the_results": {"notes": ["By Löwdin's projections, Cl1's p orbital along the axis of Vzz holds 1.73 electrons, and the two across it 1.86 each on average; Cl2's p orbital along the axis of Vzz holds 1.73 electrons, and the two across it 1.86 each on average; Cl3's p orbital along the axis of Vzz holds 1.72 electrons, and the two across it 1.86 each on average. These counts move charge from anions to cations, so they compare only between sites with like neighbours, and to about 0.03 electron. In our tests an imbalance of under 0.2 electron followed the gradient poorly.", "The remaining notes are on the crystal's structure and ground state.", "The crystal's relaxation began in space group R-3 with 10 atoms in the primitive cell, and didn't keep that symmetry.", "The electrons with a U may settle in several states, and this is the lowest that a search found in this cell."]}, "run_times": {"this_property": ["r²SCAN+U+rVV10 single point with electric field gradients (20 atoms, 84 k-points, spin-polarised): 66 s on 16 vCPUs (Intel Xeon).", "r²SCAN+U+rVV10 single point (20 atoms, 84 k-points, spin-polarised): 1.9 min on 16 vCPUs (Intel Xeon).", "Together these used 49 vCPU-minutes."]}}